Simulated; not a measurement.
{"formula": "Ba2Zn2ClF7", "space_group": "P2_1/m", "property": "large polarons", "method": {"name": "r²SCAN, by Fröhlich's model and Feynman's solution of it, from the band masses, the Born charges and the vibrations at Γ", "program": "dft", "known_error": "In our tests on six simple semiconductors and halides, the electrons' coupling lay within 20% of the value that follows from measurements in five (listed by Devreese, arXiv:cond-mat/0004497) and was half of it in CuCl (whose measured phonon we took from memory), and holes, edges of d or f bands and compounds of Pb, Bi or Po weren't tested."}, "notes": ["Masses are in electron masses, at the polar phonons' energy from each band edge, and α is the Fröhlich coupling. The model leaves out short-range forces, which can trap a carrier whatever its α.", "Here k is in the reciprocal vectors of the cell that is given.", "The remaining notes are on the crystal's structure and ground state.", "The gap of a halide in r²SCAN is typically 25 to 35% too narrow, by our tests."], "caution": "Some of these results are doubtful; see the notes after them.", "structure": {"cell": {"a": 7.668, "b": 5.797, "c": 8.923, "beta": 106.9}, "sites": [["Ba", "2e", 0.1662, 0.25, 0.4107], ["Ba", "2e", 0.2017, 0.25, 0.9267], ["Zn", "2e", 0.6724, 0.25, 0.2662], ["Zn", "2e", 0.6851, 0.25, 0.8281], ["Cl", "2e", 0.62, 0.25, 0.5311], ["F", "2e", 0.7544, 0.25, 0.0678], ["F", "4f", 0.1271, 0.5075, 0.1587], ["F", "4f", 0.1396, 0.5014, 0.6549], ["F", "4f", 0.493, 0.0024, 0.1702]], "relaxed_in": "r²SCAN", "starting_structure": "a measured one from the Crystallography Open Database"}, "values": {"electron_frohlich_coupling": 4.76, "electron_polaron_binding_meV": 174, "electron_polaron_mass_m_e": 1.9, "hole_frohlich_coupling": null, "hole_polaron_binding_meV": null, "hole_polaron_mass_m_e": null, "mean_longitudinal_polar_phonon_meV": 34}, "ground_state": {"method": "r²SCAN", "program": "dft", "energy_above_hull_meV_per_atom": 0, "magnetic_order": "none"}, "notes_on_the_results": {"notes": ["ε∞ is 2.58 and ε₀ is 12.9, and 1/ε∞ − 1/ε₀, as a mean over directions, is 0.309. The longitudinal polar modes that screen most lie between 17 and 57 meV. One mean stands for them only roughly.", "Electrons, at Γ: the conductivity mass is 0.54, and α uses ⟨√m⟩² = 0.54. Summed over the polar modes, α is 4.76, and with a mean phonon of 34 meV the length √(ħ/2mω) is 14.4 Å. The polaron is bound by 174 meV, and its mass is 1.9.", "Holes, at a point near k = (0.5, 0.17, 0): the conductivity mass is 2.3, and α uses ⟨√m⟩² = 4.7. Summed over the polar modes, α is 14.33, and with a mean phonon of 33 meV the length √(ħ/2mω) is 4.9 Å. The polaron is bound by 817 meV, and its mass is 14000. With the band's anisotropy, the coupling is taken to add to the polaron's mass as α = 24.22 would in a round band. By direction and band, the masses run from about 0.81 to 40 or more, so one mass stands for them only roughly. The polaron's binding and mass are unsure, since so strongly coupled a carrier may well trap itself and hop, which a large polaron's model doesn't describe. None of these numbers for the holes counts as a value, since in r²SCAN another valley at a point near k = (0.14, 0.02, 0.09), or a flat stretch of the band, lies within 0.05 eV of their edge, and the model leaves that out.", "The lowest vibration at Γ, at 28 cm⁻¹, is too near zero to tell whether the crystal would distort."]}, "run_times": {"this_property": ["r²SCAN DFPT Γ-point phonons, permittivity and Born charges with their ground state (24 atoms, 24 k-points, further k-points of its own for the field's response): 93 s on 16 vCPUs (Intel Xeon).", "r²SCAN single point with band energies, 4 runs (24 atoms, 24 k-points): from 16 s (bands at 37 k-points) to 29 s (bands at 197 k-points) on 16 vCPUs (Intel Xeon), summing to 84 s.", "r²SCAN single point with band energies, 2 runs (24 atoms, 24 k-points): 24 s (bands at 1 k-point) and 29 s (bands at 6 k-points) on 4 vCPUs (Intel Xeon).", "Together these used 51 vCPU-minutes."]}}